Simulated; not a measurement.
{"material": "amorphous SiO₂/largely crystalline HfO₂ with an oxide layer of 75% Ce and 25% V", "family": "dipole layers between amorphous silica and largely crystalline hafnia", "design": {"dopant": "V", "codopant": "Ce", "share": 75}, "added_cations_1e14_per_cm2": {"Ce": 5.44, "V": 1.81}, "method": "Learned potentials made this structure. NEP89 quenched the two films, and PET-MAD relaxed them, and then, with every mass set to 25 u, melted the middle of the stack at 5000 K, held it at 3200 K for 4.5 ps, cooled it to 1400 K in 9 ps and then to 100 K, and relaxed it. r²SCAN at 500 eV (PAW, Γ point, dipole correction) then relaxed it for up to 12 steps, towards 0.12 eV/Å. Atoms tagged 0 stayed where the potentials put them, and those tagged 2 moved as one body. The undoped stacks' and crystalline oxides' values were calculated beforehand in the DFT code, with the same PAW files. A threshold shift is the vacuum step of a blank, which is the same stack with a layer of HfO₂, less this stack's.", "check_against_measurements": "This method missed its check: for six elements, differences between mean shifts were 0.32 V off, where 0.25 was allowed and predicting no change gives 0.44. That supports a large change's direction, and not its size. The other quantities are unchecked. No measured shift was compared for Ce. No measured shift was compared for V.", "limits": "There is no silicon channel, gate metal or fixed charge, and the layer was put at the interface by hand. The potentials have no explicit long-range electrostatics. PET-MAD's energies favour large dipoles more than r²SCAN's do, so it probably exaggerates differences between layers. The slab's free faces can set its gap. The melt's height is fixed by an assumed volume for each oxide, which the added thickness mostly repeats.", "note": "This is one small glass. Its step scatters from glass to glass by 0.6 to 1.2 V, depending on the layer, so only the mean of many is a prediction. A state's shares are as the DFT code divides it among the atoms, and another division would give other shares.", "zero_of_the_shifts": "The blank only adds HfO₂ to HfO₂, which should shift nothing, yet its vacuum step lies 0.26 ± 0.05 V from that of the stack with no layer, for an unknown cause. So the zero of these shifts is unsure by about that much, and those from the blank were mostly more negative than the measured ones.", "threshold_shift_of_all_cells_V": {"mean": -0.461, "standard_error": 0.061, "cells": 122, "mean_from_the_stack_with_no_layer": -0.198}, "r2SCAN": {"vacuum_step_hafnia_less_silica_eV": -1.413, "slab_gap_eV": 1.669, "highest_filled_state_shares": {"Si": 0.0, "O": 0.95, "Hf": 0.04, "Ce": 0.0, "V": 0.0}, "lowest_empty_state_shares": {"Si": 0.0, "O": 0.04, "Hf": 0.0, "Ce": 0.94, "V": 0.02}, "threshold_shift_V": -0.281, "largest_force_left_eV_per_angstrom": 0.118, "dopants": {"Ce": {"effective_coordination_number": 5.98, "oxygen_bond_angstrom": 2.28, "share_of_its_oxygens_on_Si": 0.2, "share_of_its_oxygens_on_Hf": 0.7}, "V": {"effective_coordination_number": 4.04, "oxygen_bond_angstrom": 1.739, "share_of_its_oxygens_on_Si": 0.33, "share_of_its_oxygens_on_Hf": 0.44}}, "Si_O_Si_bridges": 43, "oxygens_on_one_Si": 10, "O_O_bonds": 0}, "structure_from_the_learned_potentials": {"cell_angstrom": [10.5, 10.5, 30.0], "elements": "Si O O O O O Si O O O O O Si Si O Si O O O Si O O O Si O Si Si Si O O Si Si O Si Si Si O O O Si Si O Si O O Si O O O O O Si O Si O O O O Si O Si O Si O O O O O O O O O O O O O O O Hf Hf O O O O O Hf Hf Hf Hf O O O O O O O Hf O Hf Hf O Hf O Hf Hf O O O O O Hf O O O O O O Hf O O O Hf O O Hf Hf O Hf O O Hf O Hf Hf O Hf O O O O O O Hf Hf O O O Ce Ce Ce O Ce O Ce O O O O V O O O O O Ce O V O O", "tags": "1101111100111111100001001000011101100010000010000010101010100010111001111112221212212121112122112122222122211121121221121211111222122122111222111111111111111111111111111", "positions_angstrom": [[10.236, 1.217, 11.834], [7.692, 6.584, 14.378], [5.498, 1.942, 7.914], [4.715, 7.655, 11.852], [9.123, 0.037, 11.846], [3.283, 8.362, 9.758], [2.591, 6.93, 9.48], [4.653, 4.955, 12.517], [8.62, 5.064, 6.815], [3.021, 6.167, 8.121], [6.51, 10.491, 18.894], [9.652, 5.016, 13.693], [4.587, 8.725, 10.621], [7.65, 9.837, 11.761], [9.788, 1.656, 17.365], [8.846, 6.342, 13.256], [8.267, 6.144, 9.283], [2.45, 4.68, 5.912], [6.457, 4.384, 8.143], [3.416, 8.642, 6.376], [3.221, 0.674, 7.554], [3.22, 5.927, 10.614], [1.993, 8.897, 7.172], [6.089, 3.212, 7.092], [9.916, 7.545, 13.235], [8.752, 9.887, 7.437], [2.376, 6.126, 6.606], [6.188, 8.374, 7.926], [5.011, 3.895, 6.089], [4.207, 1.662, 10.034], [4.664, 6.101, 11.382], [5.11, 0.985, 11.242], [9.232, 0.253, 6.137], [7.565, 6.756, 10.62], [10.245, 3.504, 13.81], [0.744, 7.982, 7.698], [3.233, 3.182, 7.907], [9.786, 8.64, 7.609], [1.044, 7.405, 9.225], [7.53, 5.58, 7.93], [8.826, 3.444, 6.716], [0.48, 1.343, 7.755], [0.002, 1.269, 6.195], [3.533, 9.895, 5.345], [10.462, 7.558, 15.904], [3.462, 3.5, 6.308], [7.404, 2.807, 6.244], [4.726, 8.61, 7.309], [8.807, 0.345, 8.756], [3.287, 2.171, 5.401], [9.423, 3.095, 15.178], [3.953, 1.818, 8.456], [1.108, 0.728, 12.578], [2.821, 0.724, 5.948], [1.276, 3.488, 14.263], [9.991, 2.781, 5.788], [6.667, 0.501, 11.041], [9.069, 2.975, 8.258], [10.376, 8.449, 14.477], [6.768, 6.92, 7.508], [9.789, 1.638, 8.815], [0.836, 6.633, 6.768], [1.604, 0.225, 14.067], [7.237, 9.408, 7.263], [4.336, 10.087, 11.423], [10.44, 1.7, 10.288], [3.124, 0.429, 14.546], [3.229, 7.18, 5.694], [1.272, 0.677, 5.434], [7.795, 8.364, 10.968], [4.968, 2.031, 12.49], [5.812, 8.666, 9.506], [2.391, 1.62, 17.223], [8.92, 5.384, 21.019], [8.964, 1.801, 20.904], [10.032, 5.328, 24.606], [1.975, 5.334, 24.645], [7.543, 3.586, 22.837], [2.403, 1.733, 19.373], [0.827, 0.079, 24.226], [6.982, 3.714, 13.183], [10.069, 3.578, 22.648], [1.976, 8.828, 24.645], [5.226, 9.252, 15.975], [4.776, 5.34, 24.587], [10.308, 0.078, 20.604], [3.407, 8.833, 23.11], [10.296, 3.552, 20.505], [3.702, 0.003, 16.428], [3.674, 8.837, 20.94], [4.778, 1.84, 24.588], [8.909, 8.774, 20.977], [10.069, 7.08, 22.649], [4.818, 7.085, 22.628], [8.851, 3.745, 19.074], [0.969, 1.833, 20.845], [8.66, 5.336, 23.133], [3.629, 7.182, 18.942], [8.659, 1.836, 23.132], [0.827, 7.081, 24.227], [7.545, 7.088, 22.837], [6.068, 0.088, 24.22], [4.777, 8.837, 24.584], [2.41, 8.861, 19.158], [0.828, 3.58, 24.227], [2.289, 0.08, 22.827], [4.817, 3.583, 22.632], [6.202, 1.941, 20.472], [7.061, 3.031, 16.727], [3.127, 4.436, 16.878], [6.069, 3.587, 24.22], [0.917, 5.346, 20.501], [6.183, 8.841, 20.747], [7.217, 5.338, 24.65], [3.701, 1.776, 21.008], [2.291, 3.583, 22.83], [10.032, 8.836, 24.604], [7.631, 8.807, 19.229], [3.703, 5.314, 20.873], [1.978, 1.829, 24.645], [0.48, 5.239, 17.149], [6.069, 7.088, 24.217], [6.46, 7.083, 18.956], [8.124, 8.878, 17.165], [5.016, 7.117, 20.492], [7.62, 5.427, 19.369], [3.73, 0.026, 18.977], [3.408, 1.833, 23.113], [7.219, 1.839, 24.655], [7.541, 0.089, 22.838], [5.076, 3.656, 20.551], [7.216, 8.839, 24.651], [3.407, 5.335, 23.112], [5.126, 0.099, 20.479], [2.288, 7.083, 22.825], [8.659, 8.839, 23.131], [6.127, 4.074, 18.706], [1.155, 3.35, 18.851], [5.2, 3.794, 14.998], [4.816, 0.086, 22.631], [10.036, 1.83, 24.601], [10.067, 0.076, 22.646], [10.358, 7.096, 20.575], [4.874, 3.36, 17.146], [8.297, 5.989, 11.814], [1.124, 0.09, 19.027], [0.898, 7.288, 18.582], [7.078, 8.796, 15.274], [7.694, 4.365, 15.4], [1.05, 2.968, 16.394], [9.05, 7.024, 19.009], [2.408, 5.307, 18.776], [4.965, 1.483, 16.93], [7.737, 1.838, 18.789], [9.778, 2.583, 12.582], [9.066, 10.37, 19.02], [0.698, 0.896, 15.25], [0.993, 8.77, 20.714], [5.37, 3.559, 13.308], [6.248, 5.365, 20.863], [1.292, 9.107, 14.127], [6.054, 6.071, 10.528], [8.499, 5.811, 17.035], [9.281, 9.544, 14.907], [10.332, 10.247, 17.027], [7.041, 9.525, 13.218], [10.046, 6.592, 17.316], [2.233, 9.294, 17.126], [3.804, 3.292, 18.998]]}, "structure_after_r2SCAN": {"cell_angstrom": [10.5, 10.5, 30.0], "elements": "Si O O O O O Si O O O O O Si Si O Si O O O Si O O O Si O Si Si Si O O Si Si O Si Si Si O O O Si Si O Si O O Si O O O O O Si O Si O O O O Si O Si O Si O O O O O O O O O O O O O O O Hf Hf O O O O O Hf Hf Hf Hf O O O O O O O Hf O Hf Hf O Hf O Hf Hf O O O O O Hf O O O O O O Hf O O O Hf O O Hf Hf O Hf O O Hf O Hf Hf O Hf O O O O O O Hf Hf O O O Ce Ce Ce O Ce O Ce O O O O V O O O O O Ce O V O O", "tags": "1101111100111111100001001000011101100010000010000010101010100010111001111112221212212121112122112122222122211121121221121211111222122122111222111111111111111111111111111", "positions_angstrom": [[10.248, 1.044, 11.799], [7.656, 6.362, 14.402], [5.498, 1.942, 7.914], [4.705, 7.597, 11.848], [9.126, -0.119, 11.793], [3.277, 8.323, 9.763], [2.568, 6.904, 9.485], [4.646, 4.911, 12.523], [8.62, 5.064, 6.815], [3.021, 6.167, 8.121], [6.494, 10.152, 18.859], [9.569, 4.778, 13.674], [4.581, 8.678, 10.621], [7.635, 9.727, 11.772], [9.764, 1.35, 17.35], [8.78, 6.119, 13.255], [8.257, 6.101, 9.296], [2.45, 4.68, 5.912], [6.457, 4.384, 8.143], [3.416, 8.642, 6.376], [3.221, 0.674, 7.554], [3.17, 5.887, 10.622], [1.993, 8.897, 7.172], [6.089, 3.212, 7.092], [9.874, 7.298, 13.217], [8.752, 9.887, 7.437], [2.376, 6.126, 6.606], [6.188, 8.374, 7.926], [5.011, 3.895, 6.089], [4.225, 1.617, 10.028], [4.625, 6.046, 11.367], [5.104, 0.917, 11.237], [9.232, 0.253, 6.137], [7.516, 6.661, 10.63], [10.224, 3.296, 13.808], [0.744, 7.982, 7.698], [3.233, 3.182, 7.907], [9.786, 8.64, 7.609], [1.03, 7.395, 9.223], [7.53, 5.58, 7.93], [8.826, 3.444, 6.716], [0.48, 1.343, 7.755], [0.002, 1.269, 6.195], [3.533, 9.895, 5.345], [10.467, 7.228, 15.87], [3.462, 3.5, 6.308], [7.404, 2.807, 6.244], [4.726, 8.61, 7.309], [8.807, 0.345, 8.756], [3.287, 2.171, 5.401], [9.43, 2.871, 15.182], [3.953, 1.818, 8.456], [1.114, 0.501, 12.523], [2.821, 0.724, 5.948], [1.258, 3.315, 14.237], [9.991, 2.781, 5.788], [6.66, 0.416, 11.077], [9.069, 2.975, 8.258], [10.363, 8.163, 14.475], [6.768, 6.92, 7.508], [9.789, 1.638, 8.815], [0.836, 6.633, 6.768], [1.573, -0.029, 14.014], [7.237, 9.408, 7.263], [4.314, 10.034, 11.433], [10.448, 1.632, 10.289], [3.091, 0.14, 14.527], [3.229, 7.18, 5.694], [1.272, 0.677, 5.434], [7.757, 8.252, 10.988], [4.934, 1.969, 12.484], [5.808, 8.654, 9.51], [2.261, 1.199, 17.216], [8.906, 5.04, 20.987], [8.942, 1.452, 20.854], [10.012, 4.974, 24.578], [1.955, 4.98, 24.617], [7.524, 3.232, 22.809], [2.377, 1.395, 19.345], [0.807, -0.276, 24.198], [6.965, 3.613, 13.151], [10.05, 3.224, 22.62], [1.957, 8.473, 24.617], [5.18, 8.929, 15.995], [4.757, 4.986, 24.559], [10.283, -0.269, 20.583], [3.388, 8.478, 23.083], [10.276, 3.211, 20.482], [3.665, -0.33, 16.407], [3.659, 8.503, 20.904], [4.759, 1.485, 24.561], [8.89, 8.428, 20.944], [10.049, 6.726, 22.621], [4.798, 6.73, 22.6], [8.833, 3.404, 19.044], [0.948, 1.494, 20.826], [8.64, 4.982, 23.105], [3.61, 6.834, 18.92], [8.64, 1.482, 23.105], [0.808, 6.726, 24.2], [7.526, 6.734, 22.81], [6.048, -0.266, 24.192], [4.757, 8.483, 24.557], [2.396, 8.511, 19.152], [0.809, 3.225, 24.2], [2.269, -0.274, 22.799], [4.797, 3.229, 22.604], [6.187, 1.608, 20.415], [7.031, 2.704, 16.665], [3.06, 4.044, 16.836], [6.05, 3.233, 24.192], [0.896, 5.015, 20.462], [6.165, 8.503, 20.719], [7.197, 4.983, 24.622], [3.684, 1.419, 20.968], [2.272, 3.229, 22.802], [10.013, 8.482, 24.577], [7.613, 8.473, 19.195], [3.678, 4.959, 20.83], [1.959, 1.475, 24.617], [0.456, 4.92, 17.148], [6.05, 6.733, 24.189], [6.443, 6.744, 18.942], [8.08, 8.542, 17.138], [5.004, 6.774, 20.468], [7.601, 5.084, 19.346], [3.721, -0.327, 18.917], [3.389, 1.478, 23.085], [7.2, 1.485, 24.627], [7.522, -0.265, 22.811], [5.062, 3.311, 20.521], [7.197, 8.485, 24.623], [3.388, 4.981, 23.085], [5.11, -0.24, 20.439], [2.269, 6.729, 22.798], [8.64, 8.484, 23.103], [6.104, 3.761, 18.662], [1.14, 3.016, 18.843], [5.192, 3.63, 14.986], [4.796, -0.268, 22.604], [10.017, 1.475, 24.573], [10.048, -0.278, 22.618], [10.332, 6.764, 20.563], [4.864, 3.062, 17.103], [8.191, 5.834, 11.818], [1.126, -0.268, 19.047], [0.866, 6.992, 18.548], [7.071, 8.574, 15.259], [7.691, 4.119, 15.423], [1.062, 2.694, 16.356], [9.03, 6.689, 18.982], [2.39, 4.959, 18.778], [4.876, 1.201, 16.863], [7.747, 1.489, 18.749], [9.756, 2.362, 12.601], [9.072, 10.015, 18.975], [0.653, 0.669, 15.164], [0.987, 8.417, 20.714], [5.352, 3.485, 13.281], [6.233, 5.016, 20.841], [1.258, 8.852, 14.094], [5.997, 6.008, 10.486], [8.47, 5.498, 17.03], [9.297, 9.267, 14.941], [10.418, 9.968, 17.007], [7.051, 9.415, 13.237], [10.043, 6.286, 17.314], [2.17, 8.964, 17.092], [3.786, 2.942, 18.95]]}, "run_times": ["melt and quench of 2 cells with the learned potential PET-MAD, 64 runs (169 atoms): 2,076 to 7,426 s each on 4 vCPUs (AMD EPYC, Intel Xeon).", "r²SCAN relaxation, 126 runs (169 atoms): 527 to 4,284 s each on 16 vCPUs (AMD EPYC, Intel Xeon).", "HSE06 single point, 4 runs (169 atoms): 1,064 to 1,341 s each on 16 vCPUs (AMD EPYC, Intel Xeon).", "r²SCAN relaxation, with no result as it passed its time limit: 21,604 s on 16 vCPUs (Intel Xeon)."]}